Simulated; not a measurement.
{"formula": "Gd2BiO2", "space_group": "I4/mmm", "property": "altermagnetism and spin splitting", "method": {"name": "r²SCAN", "program": "dft", "known_error": "Its classing of a given order agreed with a second analysis for all 137 antiferromagnets in our tests, so it is as sure as the calculated order and structure."}, "notes": ["In the calculated order, spins are opposed in half of the Gd–Gd pairs at 3.58 Å and in all at 3.91 Å. The real crystal's pattern can be another.", "The values leave out spin–orbit coupling.", "The remaining notes are on the crystal's structure and ground state.", "Without a U, r²SCAN can turn an insulating oxide or halide with moments into a metal.", "r²SCAN can choose the wrong magnetic order in a metal."], "values": {"is_altermagnet": false, "largest_spin_moment_within_a_sphere_μB": 6.85}, "structure": {"cell": {"a": 3.909, "c": 13.64}, "sites": [["Gd", "4e", 0, 0, 0.3335], ["Bi", "2a", 0, 0, 0], ["O", "4d", 0, 0.5, 0.25]], "relaxed_in": "r²SCAN", "starting_structure": "a calculated one from the Materials Project"}, "ground_state": {"method": "r²SCAN", "program": "dft", "energy_above_hull_meV_per_atom": 0, "magnetic_order": "antiferromagnetic"}, "notes_on_the_results": {"notes": ["It isn't an altermagnet, since a translation takes one spin's atoms to the other's, which makes the two spins' bands the same at every k-point. None of the orders that were searched is one."]}}